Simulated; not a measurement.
{"formula": "Mg2Pt3Si2", "space_group": "R3m", "property": "plasma frequency and Fermi velocity", "method": {"name": "r²SCAN", "program": "The DFT code and BoltzTraP2 26.3.1", "known_error": "In our tests on 28 metals, its plasma frequencies missed the measured ones by 13% in the median and were mostly too high, most of all in the magnets Fe and FeSn, at 1.7 and 2.6 times the measured."}, "notes": ["BoltzTraP2 interpolated the bands from 213 irreducible k-points. The sums over the Fermi surface are at 300 K, without spin–orbit coupling. The plasma frequency is Drude's, unscreened. All electrons are taken to have one mean free path λ, which isn't calculated. Correlations that make electrons heavier are left out."], "values": {"plasma_frequency_eV": 4.95, "rms_fermi_velocity_1e5_m_per_s": 5.24, "resistivity_times_mean_free_path_1e-16_ohm_m2": 13.0, "lowest_plasma_frequency_eV": 4.45, "highest_plasma_frequency_eV": 5.18, "resistivity_times_mean_free_path_along_best_axis_1e-16_ohm_m2": 12.9, "resistivity_times_mean_free_path_along_worst_axis_1e-16_ohm_m2": 13.3}, "structure": {"cell": {"a": 4.284, "c": 20.717}, "sites": [["Mg", "3a", 0, 0, 0], ["Mg", "3a", 0, 0, 0.4826], ["Pt", "3a", 0, 0, 0.1217], ["Pt", "3a", 0, 0, 0.6175], ["Pt", "3a", 0, 0, 0.8703], ["Si", "3a", 0, 0, 0.2454], ["Si", "3a", 0, 0, 0.7411]], "relaxed_in": "r²SCAN", "starting_structure": "a calculated one from the Open Quantum Materials Database"}, "ground_state": {"method": "r²SCAN", "program": "dft", "energy_above_hull_meV_per_atom": 165, "magnetic_order": "none"}, "notes_on_the_results": {"notes": ["The plasma frequency is 5.18 eV in the ab plane and 4.45 along c, with a root mean square of 4.95. On their own k-mesh, these sums have 0.54 states per eV and atom at the Fermi level.", "The resistivity times λ is 12.9 × 10⁻¹⁶ Ω m² in the ab plane and 13.3 along c, with a harmonic mean of 13.0."]}, "run_times": {"this_property": ["r²SCAN single point with band energies, 2 runs (7 atoms, 500 k-points): 19 s (bands at 98 k-points) and 22 s (bands at 213 k-points) on 4 vCPUs (Intel Xeon).", "r²SCAN single point with band energies (7 atoms, 500 k-points, bands at 320 k-points): 21 s on 16 vCPUs (Intel Xeon).", "BoltzTraP2, band interpolation and Boltzmann transport, 2 runs (7 atoms, 5 bands): 15 s (213 irreducible k-points) and 16 s (98 irreducible k-points) on 4 vCPUs (Intel Xeon).", "Together these used 10 vCPU-minutes."]}}